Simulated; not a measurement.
{"formula": "La2MgCrO6", "space_group": "C2/m", "property": "dielectric response", "method": {"name": "r²SCAN+U (U = 1 eV on Cr) finite displacements for the vibrations and the Born charges, by forces and Berry phases, and HSE06 perturbation theory for the electronic permittivity, at 0 K, in its magnetic order", "program": "dft", "known_error": "In our tests of this method on magnetic insulators in which HSE06 gave a value, most of them with a U, the electronic permittivity was typically 5% from the measured one (12 crystals, whose mean errors reached 10%), and the static one typically 7% (15, many measured at room temperature, whose mean errors reached 21%)."}, "notes": ["Perturbation theory here doesn't take r²SCAN with spin, so the electronic permittivity is HSE06's, on the same structure.", "The indices and the reflectance, at normal incidence, hold well below the gap and above the vibrations, and the polarisability is by Clausius and Mossotti's relation. A single permittivity is a mean over directions, and the single index and the reflectance follow from the mean electronic permittivity. The principal indices are listed lowest first, and the birefringence is their spread.", "Tensors have x along a and y in the plane of a and b, and a Born tensor is that of the atom at its site's listed position, with a row for each direction of the field. An element's sites are numbered in the structure's order.", "The listed frequencies are harmonic, at Γ and transverse, with each degenerate set given once. Stability away from Γ wasn't calculated.", "The remaining notes are on the crystal's structure and ground state.", "r²SCAN+U can choose the wrong magnetic order, or give one to a crystal that really has none."], "caution": "Some of these results are doubtful; see the notes after them.", "values": {"static_permittivity": 28.3, "electronic_permittivity": 4.81, "ionic_permittivity": 23.5, "refractive_index": 2.19, "principal_refractive_indices": [2.112, 2.217, 2.247], "birefringence": 0.135, "reflectance_below_the_gap": 0.14, "electronic_polarisability_Å3_per_formula_unit": 15.7, "static_permittivity_tensor": [[27.5, 0, -2.8], [0, 35.8, 0], [-2.8, 0, 21.7]], "electronic_permittivity_tensor": [[4.77, 0, -0.29], [0, 4.92, 0], [-0.29, 0, 4.74]], "born_charges_e": [{"site": "La", "mean": 4.32, "tensor": [[4.26, 0, -0.14], [0, 4.26, 0], [-0.56, 0, 4.45]]}, {"site": "Mg", "mean": 2.53, "tensor": [[2.46, 0, -0.32], [0, 2.58, 0], [0.04, 0, 2.56]]}, {"site": "Cr", "mean": 4.54, "tensor": [[4.51, 0, -1.2], [0, 5.07, 0], [-0.34, 0, 4.04]]}, {"site": "O1", "mean": -2.52, "tensor": [[-2.34, 0, -0.14], [0, -2.14, 0], [-0.18, 0, -3.08]]}, {"site": "O2", "mean": -2.67, "tensor": [[-2.7, 0.37, 0.52], [0.47, -2.97, -0.14], [0.44, -0.17, -2.33]]}], "infrared_active_frequencies_cm-1": [136, 164, 183, 230, 296, 334, 347, 366, 396, 411, 417, 433, 546, 575, 614], "permittivity_that_each_adds": [6.77, 4.93, 3.86, 1.21, 0.36, 1.62, 1.59, 0.72, 0.94, 0.0, 0.28, 0.34, 0.28, 0.38, 0.25], "other_optical_frequencies_cm-1": [67, 86, 131, 144, 154, 268, 390, 438, 455, 511, 525, 731], "highest_polar_longitudinal_frequency_cm-1": 740}, "structure": {"cell": {"a": 9.568, "b": 5.434, "c": 5.515, "beta": 124.71}, "sites": [["La", "4i", 0.2502, 0, 0.7461], ["Mg", "2a", 0, 0, 0], ["Cr", "2d", 0, 0.5, 0.5], ["O", "4i", 0.2559, 0, 0.1812], ["O", "8j", 0.0397, 0.2575, 0.301]], "relaxed_in": "r²SCAN+U (U = 1 eV on Cr)", "starting_structure": "a calculated one from the Alexandria database"}, "ground_state": {"method": "r²SCAN+U", "program": "dft", "energy_above_hull_meV_per_atom": 0, "magnetic_order": "antiferromagnetic"}, "notes_on_the_results": {"notes": ["Of the 23.5 that the ions add to the mean permittivity, 6.77 comes from the vibration at 136 cm⁻¹ (kinetic energy 47% O, 36% La and 14% Cr), 4.93 from that at 164 cm⁻¹ (44% O, 37% La and 15% Cr) and 3.86 from that at 183 cm⁻¹ (38% O, 38% La and 19% Cr). The polar vibrations' mean frequency, weighted by what each adds and taken over inverse squares, is 179 cm⁻¹.", "The lowest optical vibration's kinetic energy is 100% O, and the highest one's 100% O.", "Where the gap without exact exchange is narrow or closed, as it is here, HSE06's electronic permittivity can be far off.", "The structure's symmetry forbids piezoelectricity.", "For comparison, the crystal was relaxed again and calculated wholly in PBEsol, with a U of 2.8 eV on Cr. Its volume there is 1.5% smaller. Its gap on the k-mesh is then 0.66 eV. That gives a mean electronic permittivity of 5.96 and a static one of 28.5, with the lowest vibration at 84 cm⁻¹. That relaxation, and any run in PBEsol with phonons or Berry phases, count in this record's times, but not in its values.", "The remaining notes are on the crystal's structure and ground state.", "In our tests on oxides of tetravalent or pentavalent Cr, so narrow a gap in r²SCAN with a U was typically a quarter of HSE06's. So it may be several times too narrow, though the only one that we could set against measurement was too wide."]}, "run_times": {"this_property": ["r²SCAN+U finite-difference Γ-point phonons with their ground state (20 atoms, 160 k-points, spin-polarised): 16 min on 16 vCPUs (AMD EPYC).", "r²SCAN+U single point with Berry-phase polarisation, 19 runs (20 atoms, 245 k-points, spin-polarised): 30 s to 1.9 min each on 16 vCPUs (AMD EPYC), summing to 24 min.", "HSE06 single point (20 atoms, 36 k-points, spin-polarised): 10 min on 16 vCPUs (AMD EPYC).", "HSE06 DFPT permittivity and Born charges with their ground state (20 atoms, 36 k-points, further k-points of its own for the field's response, spin-polarised): 4.7 min on 32 vCPUs (AMD EPYC).", "PBEsol+U single point, 4 runs (20 atoms, spin-polarised): from 10 s (24 k-points, light settings) to 25 s (36 k-points) on 4 vCPUs (AMD EPYC), summing to 60 s.", "PBEsol+U single point, 2 runs (20 atoms, spin-polarised): 15 s (192 k-points) and 15 s (180 k-points) on 16 vCPUs (AMD EPYC).", "PBEsol+U search for the lowest filling of the orbitals, 2 runs (20 atoms, 12 k-points, spin-polarised, light settings): 7 to 61 s each on 4 vCPUs (AMD EPYC).", "PBEsol+U relaxation (20 atoms, 90 k-points, spin-polarised, 7 steps): 23 s on 16 vCPUs (AMD EPYC).", "PBEsol+U single point with band energies, 3 runs (20 atoms, 180 k-points, spin-polarised): from 9 s (bands at 21 k-points) to 26 s (bands at 181 k-points) on 16 vCPUs (AMD EPYC), summing to 51 s.", "PBEsol+U DFPT Γ-point phonons, permittivity and Born charges with their ground state (20 atoms, 180 k-points, 720-point k-mesh for the field's response in a reduced basis, spin-polarised): 64 min on 32 vCPUs (AMD EPYC).", "Together these used 50 vCPU-hours."]}}